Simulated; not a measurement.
{"formula": "Co2HfIn", "space_group": "Fm-3m", "property": "magnetic ground state among collinear orders", "method": {"name": "r²SCAN", "program": "dft", "known_error": "On metals of V to Ni other than oxides and halides in our tests, it told rightly whether a magnet has a net moment or is an antiferromagnet in 82 of 96, made strong magnets' net moments 14% too large on average, and gave moments to 13 of 22 that have no magnetic order. Its competing phases and elements may have used any of our builds. Put on one zero, their energies agreed within 0.13 meV per atom in nine of ten, but about one magnetic run in fifty ended in another state."}, "notes": ["The moments are spins alone, and a site's is that within a sphere whose radius is about 0.4 of its atom's shortest bond.", "The values with spin–orbit coupling rest on a further run, with no atom moved and the spins started along c. All the others leave it out.", "Plain r²SCAN's moments in the antiferromagnetic metals that we tested were about right where the measured ones are large, but 1 to 2 μB too high where those are about 2 μB or less. Plain r²SCAN also gives moments, small or large, to many metals that have no magnetic order."], "caution": "Some of these results are doubtful; see the notes after them.", "values": {"magnetic_order": "antiferromagnetic", "kind_of_order_is_decided_in_this_method": true, "net_moment_μB_per_formula_unit": 0.0, "site_moments_μB": {"Co": [1.38, -1.38]}, "with_spin_orbit": {"sizes_of_spin_moments_μB": {"Co": 1.37}}, "without_it_on_the_same_k_points": {"sizes_of_spin_moments_μB": {"Co": 1.38}}, "list_of_orders": [{"order": "the ground state's order (spins opposed in 1/3 of the Co–Co pairs at 3.11 Å)", "energy_meV_per_magnetic_atom": -75}, {"order": "spins opposed in half of the Co–Co pairs at 3.11 Å", "energy_meV_per_magnetic_atom": -24}, {"order": "parallel spins (0.9 μB on Co)", "energy_meV_per_magnetic_atom": 0}, {"order": "spins opposed in 2/3 of the Co–Co pairs at 3.11 Å", "energy_meV_per_magnetic_atom": 60}, {"order": "spins opposed in all of the Co–Co pairs at 3.11 Å", "energy_meV_per_magnetic_atom": 132}]}, "structure": {"cell": {"a": 6.25}, "sites": [["Co", "8c", 0.25, 0.25, 0.25], ["Hf", "4a", 0, 0, 0], ["In", "4b", 0.5, 0.5, 0.5]], "relaxed_in": "r²SCAN", "starting_structure": "a calculated one from the Materials Project"}, "ground_state": {"method": "r²SCAN", "program": "dft", "energy_above_hull_meV_per_atom": 0}, "notes_on_the_results": {"notes": ["By their coarse meshes of k-points, the list's energies can be several meV off.", "Spins are opposed in 1/3 of the Co–Co pairs at 3.12 Å and in 2/3 at 4.42 Å. The spins form alternating (100) layers, 3.1 Å apart.", "This is the lowest state found from seven collinear starts. The list's distances and energies, per Co, are from rougher runs with fewer k-points, on the structure relaxed from parallel spins. With the two compared states relaxed and with the full k-points, this state lies 88 meV per Co below parallel spins. The list leaves out further states, from +33 up.", "In its magnetic order, a distortion strains the crystal by up to 2.0%, which is averaged out in the structure that is given."]}}